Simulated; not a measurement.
{"formula": "Ba3TiO5", "space_group": "I4/mcm", "property": "Bader charges", "method": {"name": "r²SCAN, with Bader's analysis of the density", "program": "our DFT code", "known_error": "In our tests on over 100 crystals, our DFT code's and VASP's mean charges of an element differed by 0.01 e in the median, and by about 0.3 e at most, in perchlorates, where our DFT code's match a calculation with all the electrons."}, "notes": ["Sites are numbered by element in the order of the structure's list, and are given only where an element's atoms differ by 0.05 e or more.", "A Bader charge is not an oxidation state: in a salt it's usually smaller, and in an alloy it also counts how the atoms share the space.", "Our own script averages the atoms' charges, and gives any maximum of the density on a bond between two like atoms of a non-metal or metalloid to those atoms.", "The remaining notes are on the crystal's structure and ground state.", "In a wide-gap oxide of Ti, V, Nb, Ta, Mo or W, the gap in r²SCAN is typically 0 to 15% below the measured edge of absorption, by our tests."], "structure": {"cell": {"a": 7.31, "c": 11.894}, "sites": [["Ba", "4a", 0, 0, 0.25], ["Ba", "8h", 0.1799, 0.6799, 0], ["Ti", "4b", 0, 0.5, 0.25], ["O", "4c", 0, 0, 0], ["O", "16l", 0.1391, 0.6391, 0.3427]], "relaxed_in": "r²SCAN", "starting_structure": "a calculated one from the Materials Project"}, "values": {"mean_charges_e": {"Ba": 1.55, "Ti": 2.13, "O": -1.35}, "charges_of_unlike_sites_e": {"Ba1": 1.58, "Ba2": 1.53, "O1": -1.46, "O2": -1.33}, "mean_basin_volumes_Å3": {"Ba": 23.6, "Ti": 8.1, "O": 16.0}}, "ground_state": {"method": "r²SCAN", "program": "our DFT code", "energy_above_hull_meV_per_atom": 0, "magnetic_order": "none"}, "run_times": {"this_property": ["Our DFT code, r²SCAN single point with Bader charges (18 atoms, 5×5×5 k-mesh): 22 s on 4 vCPUs (Intel Xeon)."]}}